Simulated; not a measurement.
{"formula": "Ca2Ir2O7", "space_group": "Fd-3m", "property": "surface energy and work function", "of": {"face": "(1 1 1)", "terminations": ["3 O, with O at 0.31 Å beneath it as cut", "3 O, with CaIr3 at 0.42 Å beneath it as cut"]}, "method": {"name": "r²SCAN on a slab", "program": "dft", "known_error": "In our r²SCAN tests on four faces of Fe and Ni, work functions were 0.25 to 1.0 eV too low, and Fe's mean surface energy matched measurement; other magnets' are untested."}, "notes": ["The slab was started in the crystal's magnetic order, and no other was tried at the face.", "The surface stress is rough: in our test on one face of a metal, it went from 0.8 to 1.9 N/m with the mesh and the thickness.", "The cut breaks 8.9 Ca–O (2.21 to 2.56 Å) and 6.7 Ir–O (1.95 Å) bonds per nm², for the two new faces together.", "The slab's two sides differ, so its energy and stress are their means, and any pair of numbers is in the order of the terminations.", "The slab is bare and stoichiometric. A learned potential (PET-OMat) chose its cut and starting positions, from which r²SCAN relaxed it, with its middle held. A reconstruction may have been missed, and no other thickness was tried.", "The values leave out spin–orbit coupling.", "The remaining notes are on the crystal's structure and ground state.", "Without a U, r²SCAN can turn an insulating oxide or halide with moments into a metal.", "r²SCAN can give a metal moments that are too large, or that the real one lacks, and can choose the wrong order."], "caution": "The crystal's structure or ground state is in some doubt; see the notes after the results.", "structure": {"origin_choice": 2, "cell": {"a": 10.189}, "sites": [["Ca", "16c", 0, 0, 0], ["Ir", "16d", 0.5, 0.5, 0.5], ["O", "8a", 0.125, 0.125, 0.125], ["O", "48f", 0.4279, 0.125, 0.125]], "relaxed_in": "r²SCAN", "starting_structure": "a calculated one from the Alexandria database", "slab": {"atoms": 44, "thickness_A": 11.8, "surface_cell": {"a": 7.21, "b": 7.21, "gamma": 120.0}}}, "values": {"mean_surface_energy_J_per_m2": 1.29, "work_function_eV": [6.31, 4.01], "mean_tensile_surface_stress_averaged_over_directions_N_per_m": 0.5, "outer_atoms_move_out_from_slab_middle_A": [{"O": -0.08}, {"O": -0.04}]}, "ground_state": {"method": "r²SCAN", "program": "dft", "energy_above_hull_meV_per_atom": 0, "magnetic_order": "ferromagnetic"}, "notes_on_the_results": {"notes": ["The remaining notes are on the crystal's structure and ground state.", "The moments vanish in a run with spin–orbit coupling, so the magnetic order that is given may exist only without it."]}, "run_times": {"this_property": ["The learned potential PET-OMat, first guess at the structure, which DFT may not use (22 atoms): 8 s on 4 vCPUs (Intel Xeon).", "The learned potential PET-OMat, screening and relaxations of candidate slabs, 4 runs: from 94 s (at most 96 atoms, 1 face) to 2.7 min (at most 96 atoms, 4 faces) on 16 vCPUs, summing to 9.1 min.", "r²SCAN relaxation in a fixed cell (44 atoms, 25 k-points, spin-polarised, cell with vacuum, 6 steps): 7 s on one H100 GPU.", "r²SCAN relaxation in a fixed cell, 5 runs (spin-polarised, cell with vacuum): from 2.6 min (44 atoms, 25 k-points, 6 steps) to 9.8 min (44 atoms, 25 k-points, 12 steps) on 16 vCPUs (Intel Xeon), summing to 30 min.", "r²SCAN single point, 2 runs (spin-polarised): 4.0 min (44 atoms, 64 k-points, cell with vacuum) and 4.3 min (22 atoms, 768 k-points) on 4 vCPUs.", "r²SCAN single point, 7 runs (spin-polarised): from 3.2 min (44 atoms, 64 k-points, cell with vacuum) to 11 min (66 atoms, 48 k-points, cell with vacuum) on 16 vCPUs (Intel Xeon), summing to 47 min.", "Together these used 23 vCPU-hours and 7 s of an H100.", "These runs were for 6 cuts of its faces together."]}}